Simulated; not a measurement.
{"formula": "H2Si2O3", "space_group": "R-3", "property": "effective masses", "method": {"name": "r²SCAN+rVV10 without spin–orbit coupling or phonons, as the bare bands' conductivity masses, averaged over each edge's carriers at 300 K", "program": "The DFT code and BoltzTraP2 26.3.1"}, "notes": ["A carrier's mass is the harmonic mean over directions.", "The distance to the next band is the least at one k-point, among the states within 0.1 eV of the edge.", "A density-of-states mass gives the effective density of states at 300 K, and can lie under the conductivity mass where a band isn't parabolic.", "Coordinates of k are in the reciprocal axes of the conventional cell.", "The remaining notes are on the crystal's structure and ground state.", "In a crystal of molecules, the gap in r²SCAN+rVV10 was typically 35 to 45% narrower than by G₀W₀ in our tests."], "caution": "Some of these results are doubtful; see the notes after them.", "structure": {"cell": {"a": 8.898, "c": 14.793}, "sites": [["H", "6c", 0, 0, 0.2189], ["H", "18f", 0.0061, 0.1662, 0.0734], ["Si", "6c", 0, 0, 0.3174], ["Si", "18f", 0.0092, 0.5553, 0.2275], ["O", "18f", 0.0081, 0.4135, 0.158], ["O", "18f", 0.0856, 0.8875, 0.6459]], "relaxed_in": "r²SCAN+rVV10", "starting_structure": "a measured one from the Crystallography Open Database"}, "values": {"electron_mass_mₑ": 1.4, "electron_masses_by_direction_mₑ": {"in the ab plane": 1.8, "along c": 0.94}, "electron_density_of_states_mass_mₑ": 1.4, "effective_density_of_conduction_states_at_300_K_per_cm3": 4.1e+19, "conduction_bottom_at": "Γ", "distance_to_the_next_conduction_band_eV": 0.58, "hole_mass_mₑ": 12, "hole_masses_by_direction_mₑ": {"in the ab plane": 13, "along c": 10}, "hole_density_of_states_mass_mₑ": 7.2, "effective_density_of_valence_states_at_300_K_per_cm3": 4.9e+20, "valence_top_at": "zone-boundary point k = (0, 0, 1.5)", "distance_to_the_next_valence_band_eV": 0.36}, "ground_state": {"method": "r²SCAN+rVV10", "program": "dft", "energy_above_hull_meV_per_atom": 35, "magnetic_order": "none"}, "notes_on_the_results": {"notes": ["The remaining notes are on the crystal's structure and ground state.", "Its volume ends 6% smaller than in the measured structure from which it began. The calculation leaves out thermal and zero-point expansion."], "on_the_method": {"known_error": "We have no test on crystals of molecules or on bands as narrow as its holes', whose masses depend strongly on the functional, and whose real carriers often hop as small polarons."}}, "run_times": {"this_property": ["r²SCAN+rVV10 single point with band energies, 5 runs (28 atoms, 32 k-points): from 8 s (bands at 32 k-points) to 19 s (bands at 320 k-points) on 16 vCPUs (AMD EPYC), summing to 69 s.", "BoltzTraP2, band interpolation and Boltzmann transport (28 atoms, 5 bands, 249 irreducible k-points): 3 s on 4 vCPUs (AMD EPYC).", "Together these used 19 vCPU-minutes."]}}